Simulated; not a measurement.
{"formula": "TbP", "space_group": "Fm-3m", "property": "Seebeck coefficient against doping and temperature", "of": {"carriers": "electrons"}, "method": {"name": "Boltzmann equation at a constant relaxation time, on r²SCAN's bands with spin–orbit coupling", "program": "VASP 6.6.1 and BoltzTraP2 26.3.1", "known_error": "In our tests on six undoped semimetals at 300 K, it had the wrong sign in four, and missed the measured coefficients by 9 to 177 μV/K. In later tests with our DFT code on ScAs and WSi₂, whose bands overlap by over 1 eV, it had the right signs, and missed their small coefficients by up to 7 μV/K. Our only test on a doped crystal whose bands overlap by over 0.1 eV in r²SCAN was Cu₃SbSe₄, which is really a semiconductor, and there it missed measured coefficients by up to 340 μV/K."}, "notes": ["The bands are VASP's, with its own PAW files, since our DFT code can't give spin–orbit coupling with the PAW files that we made to hold 4f in the core. So their gap without the coupling can differ from the ground state's.", "BoltzTraP2 interpolated the bands from 471 k-points that symmetry leaves distinct, and misses further points near the edges by about 1 meV.", "Each mass is that of one parabolic band with as many electrons and the same conductivity or Seebeck coefficient. Those are of the electrons alone, and count the undoped crystal's own among them.", "While one sign of carrier conducts, the coefficient depends on how the relaxation time changes with energy, and not on its length. The second set of values has scattering in proportion to the density of states, which in doped crystals missed measurements by more, nearly always falling short, and sometimes had the wrong sign. Among undoped semimetals it had the measured sign in CoSi, NbP, NbAs, TaAs and ScAs, but on r²SCAN's bands not in Fe₂VAl.", "Doping only moves the Fermi level in the static crystal's bands, which is crude at 10²¹ per cm³. Phonon drag and polarons are left out, and whether the crystal can be so doped or so heated isn't calculated.", "The remaining notes are on the crystal's structure and ground state.", "Tb is calculated as trivalent, with its 4f electrons held in the core, so their moment and levels are left out. Its PAW file is pslibrary's, regenerated with an added f projector that was set by agreement with VASP."], "caution": "Some of these results are doubtful; see the notes after them.", "values": {"net_doping_per_cm3": [1e+18, 1e+19, 1e+20, 1e+21], "seebeck_coefficient_microvolt_per_K": {"300 K": [-4, -4, -6, -14], "600 K": [-8, -9, -11, -27], "900 K": [-12, -12, -16, -39]}, "seebeck_coefficient_with_scattering_by_density_of_states_microvolt_per_K": {"300 K": [-5, -5, -5, -8], "600 K": [-10, -10, -11, -16], "900 K": [-15, -15, -16, -21]}, "conductivity_over_relaxation_time_1e18_per_ohm_m_s": {"300 K": [75, 75, 77, 110], "600 K": [77, 77, 79, 110], "900 K": [80, 80, 82, 120]}, "undoped_seebeck_coefficient_microvolt_per_K": {"300 K": -4, "600 K": -8, "900 K": -12}, "undoped_seebeck_coefficient_with_scattering_by_density_of_states_microvolt_per_K": {"300 K": -5, "600 K": -10, "900 K": -15}, "undoped_conductivity_over_relaxation_time_1e18_per_ohm_m_s": {"300 K": 75, "600 K": 77, "900 K": 80}, "undoped_carriers_of_each_sign_per_cm3": {"300 K": 3e+20, "600 K": 3.2e+20, "900 K": 3.5e+20}, "fermi_level_above_the_conduction_band_bottom_eV": {"300 K": [0.34, 0.35, 0.37, 0.63], "600 K": [0.35, 0.35, 0.37, 0.63], "900 K": [0.35, 0.35, 0.37, 0.62]}, "conductivity_mass_in_electron_masses": {"300 K": [0.19, 0.19, 0.2, 0.26], "600 K": [0.19, 0.2, 0.2, 0.27], "900 K": [0.21, 0.21, 0.21, 0.27]}, "seebeck_mass_in_electron_masses": {"300 K": [0.45, 0.45, 0.47, 0.58], "600 K": [0.47, 0.47, 0.48, 0.59], "900 K": [0.49, 0.49, 0.5, 0.6]}, "highest_power_factor_over_relaxation_time_1e10_W_per_m_K2_s": {"300 K": 2.2, "600 K": 8.4, "900 K": 17}, "doping_at_that_power_factor_per_cm3": {"300 K": 1e+21, "600 K": 1e+21, "900 K": 1e+21}, "seebeck_coefficient_at_that_power_factor_microvolt_per_K": {"300 K": -14, "600 K": -27, "900 K": -39}, "overlap_of_these_bands_eV": 0.72}, "structure": {"cell": {"a": 5.698}, "sites": [["Tb", "4a", 0, 0, 0], ["P", "4b", 0.5, 0.5, 0.5]], "relaxed_in": "r²SCAN", "starting_structure": "a measured one from the Crystallography Open Database"}, "ground_state": {"method": "r²SCAN", "program": "our DFT code", "energy_above_hull_meV_per_atom": 0, "magnetic_order_without_4f_moments": "none"}, "notes_on_the_results": {"notes": ["The undoped crystal's own electrons and holes change the coefficient by 10 μV/K or more up to 10²⁰ per cm³ at 300 K, up to 10²⁰ at 600 K and up to 10²¹ at 900 K, and the second set's often at heavier doping and lower temperature too. Those values hang on the overlap, and on giving electrons and holes the same relaxation time. r²SCAN can close a real gap. In our DFT code and without spin–orbit coupling, HSE06 gives these bands no gap.", "The bands have an overlap of 0.72 eV, against an overlap of 0.66 eV without spin–orbit coupling. A narrow gap or an overlap can change much with the method, and these results with it. The 4f electrons of Tb are held in the core. That leaves out their moments, which would scatter the carriers, and their levels, which may lie in the gap and trap them.", "Within 0.3 eV of their bottom, the conduction bands have minima at X (3 valleys). Valleys with a barrier of under 15 meV between them count as one.", "If the real crystal has a gap, even HSE06 may leave it too narrow or closed, since the structure was relaxed without one, which can move the bonds that set it.", "The undoped values hang on the overlap, and the coefficient above all on the assumption that electrons and holes have the same relaxation time.", "The highest power factor is sought among the dopings of 10¹⁷ to 10²¹ per cm³ that give the coefficient the carriers' own sign, and leave the Fermi level within 0.5 eV of the overlap. At 300, 600 and 900 K it is still rising at one of those limits. At 300, 600 and 900 K its coefficient is under 100 μV/K in size, so the carriers' own conduction of heat would leave a poor thermoelectric."]}, "run_times": {"this_property": ["VASP, r²SCAN single point, 2 runs (2 atoms): 11 s (5×5×5 k-mesh, light settings) and 27 s (13×13×13 k-mesh) on 4 vCPUs (AMD EPYC).", "VASP, r²SCAN single point with band energies (2 atoms, 1,024 k-points, bands at 353 k-points): 65 s on 4 vCPUs (AMD EPYC).", "VASP, r²SCAN+SOC single point with band energies, 4 runs (2 atoms, 10×10×10 k-mesh): from 2.4 min (bands at 35 k-points) to 5.7 min (bands at 239 k-points) on 4 vCPUs (AMD EPYC), summing to 15 min.", "BoltzTraP2, band interpolation and Boltzmann transport (2 atoms, 4 bands, 471 irreducible k-points): 28 s on 4 vCPUs (AMD EPYC).", "BoltzTraP2, band interpolation and search for valleys (2 atoms, 4 bands, 471 irreducible k-points): 32 s on 4 vCPUs (AMD EPYC).", "Together these used 72 vCPU-minutes."]}}